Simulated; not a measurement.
{"formula": "BaSiO3", "space_group": "R-3m", "property": "point defect", "of": {"defect": "interstitial Si"}, "method": {"name": "r²SCAN supercell at one k-point, searched from several starting structures in PBEsol, relaxed in VASP, given its energies by single points in our DFT code, corrected for its size, and set against HSE06's band edges", "program": "VASP 6.6.1 for the supercells' structures, with our DFT code for their energies, our DFT code for the band edges and the permittivity, and pydefect 0.10.1 for the correction", "known_error": "This sort of defect wasn't checked systematically, but donors' levels deeper than 0.1 eV were 0.4 eV from measured ones on average, and anion vacancies' 0.6 eV; formation energies were 0.5 eV off for Schottky and Frenkel pairs, nearly all in halides, and a like calculation of neutral oxygen vacancies was 0.8 eV off. All those tests but the oxygen vacancies' had VASP's energies for the supercells, and not our DFT code's. The cells weren't relaxed again in our DFT code, which would usually change the energies only slightly. A capture's relaxation and emission peak are more sensitive to that."}, "notes": ["Charges from +4 to 0 were calculated, in a supercell of 90 atoms whose images lie 10.8 Å apart. There, at one mean-value k-point, away from Γ, VASP relaxed 19 defect structures with PBEsol, and then, with r²SCAN, the best at each charge that the defect held. A relaxation stops, often at its first step in the second functional, once it is predicted to gain under 4 meV more in the first or 8 meV in the second, and that gain is counted. One that runs out of steps may have up to 50 meV left. The size correction (after Kumagai and Oba) uses a static permittivity of 17 to 27 by axis.", "The remaining notes are on the crystal's structure and ground state.", "A real form can lie above another if it is made at high pressure or temperature. DFT can also misrank two forms, as r²SCAN puts rutile above anatase, and hcp Co above bcc.", "The gap in r²SCAN is typically 20 to 30% too narrow, by our tests."], "caution": "Some of these results are doubtful; see the notes after them.", "values": {"host_band_gap_eV": 5.31, "stable_charges": [4, 2, 1, 0], "further_charges_may_be_stable": true, "transition_levels": [{"charges": "+4/+2", "above_valence_band_eV": 1.73, "below_conduction_band_eV": 3.58}, {"charges": "+2/+1", "above_valence_band_eV": 4.02, "below_conduction_band_eV": 1.29}, {"charges": "+1/0", "above_valence_band_eV": 4.12, "below_conduction_band_eV": 1.19}], "formation_energy_with_fermi_level_at_valence_band_top_eV": {"+4": -5.92, "+3": -4.01, "+2": -2.47, "+1": 1.55, "0": 5.67}, "formation_energy_with_fermi_level_in_mid_gap_eV": 2.84, "growth_for_these_energies": {"favours_the_defect": "most", "chemical_potentials_from_elements_at_0_K_eV": {"Si": 0.0}, "in_equilibrium_with": ["the phases into which the crystal would decompose, in its place", "elemental Si"]}, "opposite_growth": {"chemical_potentials_from_elements_at_0_K_eV": {"Si": -7.19}, "in_equilibrium_with": ["the phases into which the crystal would decompose, in its place", "O₂ gas at 1000 K and 1 bar", "solid Ba₂SiO₄ from the Materials Project", "solid Ba₂Si₃O₈ from the Materials Project"], "adds_to_formation_energy_eV": 7.19}, "unpaired_electrons": {"+4": 0, "+2": 0, "+1": 1, "0": 0}, "capture_of_a_carrier": {"charge_before": 4, "captures": "electron", "zero_phonon_line_eV": 3.39, "relaxation_energy_eV": 2.13, "mean_phonon_energy_meV": 75, "huang_rhys_factor": 28.4, "classical_barrier_to_nonradiative_capture_eV": 0.19, "emission_peak_if_radiative_eV": 1.26, "emission_width_at_300_K_eV": 1.0}}, "structure": {"cell": {"a": 5.552, "c": 19.967}, "sites": [["Ba", "3a", 0, 0, 0], ["Ba", "6c", 0, 0, 0.2135], ["Si", "3b", 0, 0, 0.5], ["Si", "6c", 0, 0, 0.3806], ["O", "9e", 0.5, 0, 0], ["O", "18h", 0.1413, 0.8587, 0.5583]], "relaxed_in": "r²SCAN", "starting_structure": "a calculated one from the Materials Project"}, "ground_state": {"method": "r²SCAN", "program": "our DFT code", "energy_above_hull_meV_per_atom": 256, "magnetic_order": "none"}, "notes_on_the_results": {"notes": ["Aligned by the mean electrostatic potential, HSE06's valence-band top lies 0.88 eV below r²SCAN's, and its conduction-band bottom 0.17 eV above r²SCAN's, whose gap is 4.26 eV with the supercell's settings. Unless it is said below, a deep level stays put while those edges move, so its depth changes by that edge's shift.", "The formation energies and levels are from single points in our DFT code with r²SCAN, at the same k-point, on the structures that VASP relaxed: the perfect cell's and the defect's at charges of +4, +3, +2, +1 and 0. The elements' energies are our DFT code's too, as the chemical potentials are. The structures, the spins, the orbitals that decide which states count and the relaxation that follows a capture are VASP's. So are r²SCAN's own gap and band edges above, and the energy by which the perfect crystal traps a carrier, which therefore compares only roughly with the energies here.", "The level (+4/+2) takes more than one electron at once (negative U), and there the charge +3 lies 0.19 eV higher.", "At a charge of +2, it has 3 O at 1.56 to 1.64 Å, and one Si atom has moved 0.9 Å away from it. At a charge of +1, with one unpaired electron and 57% of the atoms' spin on one Si and one Ba, it has 3 O at 1.74 to 1.78 Å and 1 Si at 2.09 Å, and one Si atom has moved 1.0 Å away from it. At a charge of +4, it has 3 O at 1.54 Å. At a charge of 0, it has 3 O at 1.88 to 1.91 Å and 1 Si at 2.10 Å, and one Si atom has moved 1.0 Å away from it.", "These energies put the crystal 236 meV per atom above its competing phases of other formulas, so it is taken as level with them, which narrows the chemical potentials' range or fixes them.", "At a charge of +4 the defect can capture an electron from the conduction-band bottom, which frees 3.39 eV. The atoms then move, by 3.0 amu^½ Å in mass-weighted distance, and give 2.13 eV to phonons, so the emission peaks at 1.26 eV. Of that relaxation, 0.57 eV is the correction for the cell's size, mostly for the ions' polarisation beyond it. The motion and its forces are only those within the cell. By the forces that set off that motion, the phonons' mean energy is 75 meV, and so the Huang–Rhys factor is 28. That makes the band 0.94 eV wide at half its height in the cold, and 1.00 eV at 300 K. The two states' parabolas cross 0.19 eV up, which is the classical barrier to capture without light. Any error in HSE06's gap passes into these energies. This capture is at the level (+4/+3), 1.92 eV above the valence-band top and 3.39 eV below the conduction-band bottom. That isn't among the levels above, since the state at a charge of +3 misses being stable by 0.19 eV where it comes nearest. In that state, with one unpaired electron and 68% of the atoms' spin on one Si and one Ba, it has 3 O at 1.60 Å, and one Ba atom has moved 0.7 Å away from it. Stiff modes rule the phonons' mean energy, so the Huang–Rhys factor is a lower bound. The electron is taken from its band's edge, though by this method it first traps itself in this crystal, by 1.12 eV, which would lower the zero-phonon line by as much. In our tests in GaN, this method's emission peaks were 0.15 to 0.9 eV too low.", "No run was made at a negative charge, since the search stops where PBEsol shows no level of the defect's own for more electrons, so such a state isn't ruled out.", "O₂ is taken as no richer than at 1000 K and 1 bar, and all else is at 0 K. With the Fermi level less than 1.48 eV above the valence-band top its energy is below zero, so it would form until it had pushed the Fermi level back. No growth is in equilibrium with so unstable a crystal. Its own atoms' chemical potentials are on average 0.24 eV higher than those that are used, and one element's may be many times that, which would shift the formation energies, but not the levels.", "The size correction reaches 2.2 eV, so the energy at a charge of +4 is less sure. The charge +1 is stable by only 0.05 eV, which is within this method's error, so it may not be stable at all. Each charge's spin was chosen at a k-point that splits degenerate levels, and in PBEsol unless another came close there, so a higher one may be the true one. Only its likeliest places were calculated, so a lower one may have been missed. Only the nearest neighbours are listed, so longer bonds may be left out. HSE06 often makes so wide a gap too narrow, by a few tenths of an eV or, in the widest, by over 2 eV, so levels may lie further from one edge or both than is given, and one just inside the true gap may be missed. The edges' error also passes into the formation energies of charged states, and of those with a shallow or localised carrier.", "The remaining notes are on the crystal's structure and ground state.", "The crystal lies 256 meV per atom above another structure of this formula, one from the Materials Project in space group C2/c."]}, "run_times": {"this_property": ["Our DFT code, r²SCAN single point (15 atoms, 4×4×4 k-mesh): 9 s on 4 vCPUs (AMD EPYC).", "Our DFT code, HSE06 single point with band energies (15 atoms, 36 k-points, bands at 1 k-point): 25 s on 16 vCPUs (AMD EPYC).", "Our DFT code, r²SCAN single point with band energies (15 atoms, 128 k-points, bands at 4 k-points): 8 s on 4 vCPUs (AMD EPYC).", "Our DFT code, r²SCAN DFPT Γ-point phonons, permittivity and Born charges with their ground state (15 atoms, 4×4×4 k-mesh, further k-points of its own for the field's response): 27 s on 16 vCPUs (AMD EPYC).", "pydefect, finite-size charge corrections, 20 runs: 2 to 4 s each on 4 vCPUs, summing to 54 s.", "Our DFT code, r²SCAN single point, 6 runs (1 k-point): from 25 s (91 atoms, charged cell) to 54 s (91 atoms, spin-polarised, charged cell) on 4 vCPUs (Intel Xeon), summing to 3.6 min.", "Its runs, timed or not, include those on the perfect crystal, and any on an element, but not those behind its hull of competing phases."]}}